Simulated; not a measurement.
{"formula": "Nb2FeRuSb2", "space_group": "Pm", "property": "relaxed structure and formation energy", "method": {"name": "r²SCAN", "program": "dft", "known_error": "On compounds other than oxides and halides in our tests, it missed measured formation enthalpies by 0.06 eV per atom and volumes by 1.6% on average. Its competing phases and elements may have used any of our builds. Put on one zero, their energies agreed within 0.13 meV per atom in nine of ten, but about one magnetic run in fifty ended in another state."}, "notes": ["A learned potential took the relaxation's first steps, and DFT finished it. No distortion of lower symmetry was looked for, except any that an order of spins or orbitals brings, so the crystal may be unstable against one.", "The values with spin–orbit coupling rest on a further run, with no atom moved. All the others leave it out.", "The hull is built from a list of measured and predicted phases of these elements, in the same method. Most of those were relaxed by a learned potential and then loosely by DFT, which in a few left the potential's cell as it was.", "In our tests the cohesive energies of 22 transition metals missed by 0.4 eV per atom on average, and a compound carries its elements' errors in proportion.", "A label such as Nb1 counts that element's sites, in the structure's order.", "Our list of phases has no other structure of this formula, so none was compared.", "r²SCAN puts the magnetic metals Cr, Fe and Co too low in energy beside many of their compounds, so one that has been made can seem unstable, most of all where that element is among its competing phases. In our tests, the formation energies of CoSb, Co₂P, Zr₂Co, HfCo₂, FeGe, FeSi and Cr₃Si lay about 0.1 to 0.2 eV per atom above measured ones, but those of Pt's alloys with Cr or Fe (CrPt₃, FePt, FePt₃ and Fe₃Pt) lay about as far below."], "caution": "Some of these results are doubtful; see the notes after them.", "structure": {"cell": {"a": 7.414, "b": 4.271, "c": 14.187, "beta": 99.87}, "sites": [["Nb", "1a", 0, 0, 0], ["Nb", "1a", 0.2429, 0, 0.7509], ["Nb", "1a", 0.4916, 0, 0.5025], ["Nb", "1a", 0.7459, 0, 0.2431], ["Nb", "1b", 0.0042, 0.5, 0.5035], ["Nb", "1b", 0.2452, 0.5, 0.2435], ["Nb", "1b", 0.4999, 0.5, 0.0033], ["Nb", "1b", 0.757, 0.5, 0.7548], ["Fe", "1a", 0.1857, 0, 0.5649], ["Fe", "1a", 0.6863, 0, 0.0624], ["Fe", "1a", 0.9395, 0, 0.8155], ["Fe", "1b", 0.1859, 0.5, 0.061], ["Ru", "1a", 0.4324, 0, 0.3092], ["Ru", "1b", 0.4364, 0.5, 0.8149], ["Ru", "1b", 0.6864, 0.5, 0.5661], ["Ru", "1b", 0.9355, 0.5, 0.3096], ["Sb", "1a", 0.1233, 0, 0.3799], ["Sb", "1a", 0.3708, 0, 0.1189], ["Sb", "1a", 0.6331, 0, 0.879], ["Sb", "1a", 0.8816, 0, 0.6299], ["Sb", "1b", 0.1191, 0.5, 0.878], ["Sb", "1b", 0.3658, 0.5, 0.6254], ["Sb", "1b", 0.6234, 0.5, 0.3759], ["Sb", "1b", 0.8724, 0.5, 0.1187]], "relaxed_in": "r²SCAN", "before_relaxation": {"source": "a calculated one from the Open Quantum Materials Database", "space_group": "Pm", "cell": {"a": 7.451, "b": 4.292, "c": 14.259, "beta": 99.87}, "sites": [["Nb", "1a", 0, 0, 0], ["Nb", "1a", 0.243, 0, 0.7508], ["Nb", "1a", 0.4925, 0, 0.5023], ["Nb", "1a", 0.7467, 0, 0.243], ["Nb", "1b", 0.0051, 0.5, 0.5033], ["Nb", "1b", 0.246, 0.5, 0.2433], ["Nb", "1b", 0.4999, 0.5, 0.0033], ["Nb", "1b", 0.7571, 0.5, 0.7547], ["Fe", "1a", 0.1865, 0, 0.5649], ["Fe", "1a", 0.6865, 0, 0.0623], ["Fe", "1a", 0.9395, 0, 0.8154], ["Fe", "1b", 0.186, 0.5, 0.0609], ["Ru", "1a", 0.4334, 0, 0.3091], ["Ru", "1b", 0.4364, 0.5, 0.8148], ["Ru", "1b", 0.6871, 0.5, 0.566], ["Ru", "1b", 0.9365, 0.5, 0.3096], ["Sb", "1a", 0.1243, 0, 0.3798], ["Sb", "1a", 0.3711, 0, 0.1188], ["Sb", "1a", 0.6331, 0, 0.879], ["Sb", "1a", 0.8822, 0, 0.6298], ["Sb", "1b", 0.119, 0.5, 0.8779], ["Sb", "1b", 0.3666, 0.5, 0.6254], ["Sb", "1b", 0.6244, 0.5, 0.3758], ["Sb", "1b", 0.8726, 0.5, 0.1186]]}}, "values": {"formation_energy_eV_per_atom": -0.378, "energy_above_hull_meV_per_atom": 15, "cohesive_energy_eV_per_atom": 5.2, "band_gap_eV": 0.53, "gap_is_direct": true, "least_direct_gap_eV": 0.53, "density_g_per_cm3": 8.8, "volume_Å3_per_atom": 18.44, "magnetic_order": "none", "formation_energy_with_spin_orbit_eV_per_atom": -0.376, "band_gap_with_spin_orbit_eV": 0.53, "least_direct_gap_with_spin_orbit_eV": 0.53, "dimensions_of_bonding": 3, "is_polar": true, "nearest_neighbours_Å": {"Nb–Fe": 2.53, "Fe–Sb": 2.56, "Nb–Ru": 2.62, "Ru–Sb": 2.64}, "neighbours": {"Nb1": "4 Fe (1 at 2.58, 2 at 2.61 and 1 at 2.63 Å) and 6 Sb (1 at 2.96, 3 at 2.97 and 2 at 2.98 Å)", "Nb2, Nb5 and Nb8": "2 Fe at 2.57 to 2.60 Å, 2 Ru at 2.64 to 2.71 Å and 6 Sb at 2.92 to 3.16 Å", "Nb3, Nb4 and Nb6": "1 Fe at 2.53 to 2.57 Å, 3 Ru at 2.62 to 2.70 Å and 6 Sb at 2.98 to 3.14 Å", "Nb7": "3 Fe at 2.60 Å, 1 Ru at 2.63 Å and 6 Sb at 2.95 to 3.07 Å", "Fe1, Fe2, Fe3 and Fe4": "4 Nb at 2.53 to 2.63 Å and 4 Sb at 2.56 to 2.60 Å", "Ru1, Ru2, Ru3 and Ru4": "4 Nb at 2.62 to 2.71 Å and 4 Sb at 2.64 to 2.67 Å", "Sb1": "1 Fe at 2.59 Å, 3 Ru at 2.65 Å and 6 Nb (1 at 2.98, 2 at 2.99 and 3 at 3.12 Å)", "Sb2, Sb5 and Sb8": "3 Fe at 2.56 to 2.60 Å, 1 Ru at 2.66 to 2.67 Å and 6 Nb at 2.94 to 3.07 Å", "Sb3, Sb4 and Sb6": "2 Fe at 2.56 to 2.59 Å, 2 Ru at 2.65 to 2.66 Å and 6 Nb at 2.92 to 3.16 Å", "Sb7": "4 Ru (1 at 2.64, 2 at 2.65 and 1 at 2.66 Å) and 6 Nb at 3.06 to 3.10 Å"}, "lowest_mixture_of_other_formulas": [{"formula": "NbFeSb", "space_group": "F-43m", "share_of_atoms": 0.5, "formation_energy_eV_per_atom": -0.256, "structure_is_from": "the Materials Project"}, {"formula": "NbRuSb", "space_group": "F-43m", "share_of_atoms": 0.5, "formation_energy_eV_per_atom": -0.531, "structure_is_from": "the Materials Project"}], "energy_above_that_mixture_meV_per_atom": 15}, "notes_on_the_results": {"notes": ["With a gap as narrow as this crystal's, r²SCAN can put the wrong valley lowest, as it does in Ge.", "The formation energy is relative to bcc Nb, ferromagnetic bcc Fe, hcp Ru and rhombohedral Sb.", "No moments survive from a start with parallel spins.", "The band gap is direct, at Γ.", "Without spin–orbit coupling, a narrow gap in r²SCAN of a compound of Sb, Te, Hg or Tl can be too wide as well as too narrow."]}, "run_times": {"relaxation_and_ground_state": ["The learned potential PET-OMat, first guess at the structure, which DFT may not use (24 atoms): 11 s on 4 vCPUs (AMD EPYC).", "r²SCAN single point, 3 runs (24 atoms): from 23 s (96 k-points) to 30 s (100 k-points) on 16 vCPUs (AMD EPYC), summing to 79 s.", "r²SCAN single point (24 atoms, 30 k-points): 31 s on 4 vCPUs (AMD EPYC).", "r²SCAN relaxation (24 atoms, 40 k-points, 6 steps): 26 s on 16 vCPUs (AMD EPYC).", "r²SCAN single point with band energies, 3 runs (24 atoms, 60 k-points): from 24 s (bands at 22 k-points) to 62 s (bands at 112 k-points) on 16 vCPUs (AMD EPYC), summing to 1.9 min.", "r²SCAN+SOC single point with band energies (24 atoms, 30 k-points, bands at 11 k-points): 62 s on 16 vCPUs (AMD EPYC).", "Together these used 78 vCPU-minutes."]}}